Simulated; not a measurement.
{"formula": "Na2In2SiS6", "space_group": "Cc", "property": "the gap's shift by zero-point motion and by warming, and its slope", "method": {"name": "the gap with temperature, starting from the crystal as relaxed in r²SCAN", "program": "VASP 6.6.1; our DFT code; the learned potential PET-OMAD", "settings": {"functional": "r2SCAN"}, "run_in": "r²SCAN", "in_general": "Second-order perturbation theory (Allen, Heine and Cardona, non-adiabatic) shifts the ground state's band edges by PBEsol's or r²SCAN's harmonic phonons, corrected for long polar waves. Thermal expansion comes from a learned potential, which relaxes the crystal itself, and its effect from the ground state's method. Anharmonicity, spin–orbit coupling and excitons are omitted. PBE's zero-point shifts mostly lie within 25% of measured ones (Miglio and others, 2020), and slopes are usually too gentle. A run that names no functional takes r²SCAN where the tool allows that for the crystal, and otherwise PBEsol. In our tests on 15 crystals, r²SCAN's zero-point shifts were 40% over measured ones at the median. PBEsol's shifts are ABINIT's or Quantum ESPRESSO 7.5's, with our own pseudopotentials. r²SCAN's are VASP's, from displaced supercells. Our scripts join the sums and work out α, the expansion, supercells' force constants and, outside ABINIT, the longest waves."}, "structure": {"cell": {"a": 12.023, "b": 7.901, "c": 12.318, "beta": 108.26}, "sites": [["Na", "4a", 0, 0.0718, 0], ["Na", "4a", 0.2199, 0.2915, 0.6811], ["In", "4a", 0.0433, 0.4116, 0.3175], ["In", "4a", 0.3606, 0.0524, 0.0157], ["Si", "4a", 0.2978, 0.2176, 0.2592], ["S", "4a", 0.0235, 0.279, 0.4901], ["S", "4a", 0.2235, 0.0071, 0.3188], ["S", "4a", 0.2243, 0.2354, 0.079], ["S", "4a", 0.256, 0.4432, 0.3359], ["S", "4a", 0.421, 0.2045, 0.6333], ["S", "4a", 0.4841, 0.2181, 0.3083]], "relaxed_in": "r²SCAN", "starting_structure": "a measured one from the Crystallography Open Database"}, "values": {"zero-point_shift_of_the_gap_with_r²SCAN's_phonons_in_meV": null, "shift_of_the_gap_at_300_K_from_the_static_crystal's_with_r²SCAN's_phonons_in_meV": null, "change_of_the_gap_with_temperature_near_300_K_with_r²SCAN's_phonons_in_meV/K": null, "change_of_the_gap_with_temperature_near_300_K_at_a_fixed_lattice_with_r²SCAN's_phonons_in_meV/K": -1.182, "zero-point_shift_of_the_gap_at_a_fixed_lattice_with_r²SCAN's_phonons_in_meV": -241, "shift_of_the_gap_at_300_K_at_a_fixed_lattice_with_r²SCAN's_phonons_in_meV": -493, "band_gap_at_300_K_with_r²SCAN's_phonons_in_eV": null, "Fröhlich_coupling_α_of_the_more_strongly_coupled_carrier_with_r²SCAN's_phonons": 3.9}, "notes_on_the_results": {"notes": ["The gap with temperature, by the non-adiabatic theory of Allen, Heine and Cardona in VASP, with r²SCAN's electrons and harmonic phonons in the ground state's own cell. Between the ground state's band edges this calculation has a gap of 2.87 eV.", "At a fixed lattice, zero-point motion moves the valence edge (at Γ) by +153 meV and the conduction edge (at Γ) by −88, and so the gap by −241. At 300 K these are +309, −184 and −493 meV.", "For comparison, the long-range field of polar phonons alone would bind a hole by 118 meV (α = 3.9, with ⟨√m⟩² = 2.5 electron masses), and an electron by 47 meV (α = 1.5, with ⟨√m⟩² = 0.4 electron masses). That is Fröhlich's αħω, with ε∞ = 4.2, ε₀ = 7.6 and a mean polar phonon of 31 meV. The Born charges and ε∞ are by perturbation theory in our DFT code, with r²SCAN.", "The phonons' mean energy is 27 meV. The atoms' root mean square displacements along one axis at 0 and 300 K are, in pm: Na 8.1 and 18.9; Si 5.1 and 11.3; S 5.9 and 13.8; In 4.4 and 13.0.", "The thermal expansion is left out, since in the learned potential PET-OMAD, which relaxes the structure in place of DFT, some modes change so steeply with strain that the approximation fails by 300 K, as it does near a soft mode or in a very anharmonic crystal. Taken at face value it gives a mean linear coefficient of 0.4 × 10⁻⁶/K.", "Without the expansion there are no totals. At a fixed lattice, the gap changes by −1.182 meV/K near 300 K.", "The phonons were calculated in one supercell, of 66 atoms and with one wave vector for its electrons, and interpolated to a mesh of 10×10×6, with a correction for longer polar waves. Halving that mesh moves the shifts at 0 and 300 K by 26 and 2 meV, and the slope by 0.11 meV/K. Another valley lies close to the valence edge, and may shift differently. The sum's broadening, of 20 meV, makes the polar phonons' part of the slope a tenth or two too steep. The interpolation has the atoms' dipoles but not their quadrupoles, which overstates the piezoelectric coupling to sound, and can steepen the gap's fall by a few hundredths of a meV/K. Na moves so far that anharmonicity, which is left out, probably matters at 300 K."]}, "run_times": {"this_calculation": ["Our DFT code, r²SCAN single point (22 atoms, 30 k-points): 15 s on 4 vCPUs (AMD EPYC).", "Our DFT code, r²SCAN DFPT permittivity and Born charges with their ground state (22 atoms, 30 k-points, further k-points of its own for the field's response): 48 s on 16 vCPUs (Intel Xeon).", "The learned potential PET-OMAD, relaxation, and quasi-harmonic phonons in supercells (22-atom unit cell): 4.0 min on 16 vCPUs (AMD EPYC).", "Our DFT code, r²SCAN single point with band energies, 2 runs (22 atoms, 24 k-points): 12 s (bands at 20 k-points) and 16 s (bands at 14 k-points) on 16 vCPUs.", "Our DFT code, r²SCAN single point with band energies (22 atoms, 24 k-points, bands at 5 k-points): 28 s on 4 vCPUs (Intel Xeon)."]}}